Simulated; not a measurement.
{"title": "HF breaking the Si–O back bond of (*O)₃Si(OH), with a second HF as the proton's relay, on α-cristobalite SiO₂(101) with 4.9 single silanols per nm²", "sort": "cleavage of a back bond", "process": "chemical etching, by neutral molecules or atoms in a vacuum, with no ions, light or solvent", "equation": "(*O)₃Si(OH) + HF(g) + HF(g) → (*O)₂SiF(OH) + *OH + HF(g)", "notation": "A star marks an atom that is bound to the rest of the solid, a dot a dangling bond, and (g) one molecule or atom in the gas.", "surface": "α-cristobalite SiO₂(101) with 4.9 single silanols per nm².", "molecules": ["HF, hydrogen fluoride"], "series": [{"series": "A molecule breaks one of a surface atom's bonds (the etchant: HF; the surface: α-cristobalite SiO₂(101) with 4.9 single silanols per nm²; the site: 1; the bond: to *O (a back bond); the atom's end groups: (OH); the atom's bonds to the solid: 3)", "what_changes": "the proton's relay", "here": "HF"}, {"series": "A molecule breaks one of a surface atom's bonds (the etchant: HF; the proton's relay: HF; the surface: α-cristobalite SiO₂(101) with 4.9 single silanols per nm²; the site: 1; the bond: to *O (a back bond); the atom's bonds to the solid: 3)", "what_changes": "the atom's end groups", "here": "(OH)"}, {"series": "A molecule breaks one of a surface atom's bonds (the etchant: HF; the proton's relay: HF; the atom's end groups: (OH); the atom's bonds to the solid: 3; the kind of bond: one to the solid)", "what_changes": "the surface and its site, and where an atom has unlike bonds the one that breaks", "here": "α-cristobalite SiO₂(101) with 4.9 single silanols per nm²; site 1; (*O)₃Si(OH); bond to *O (a back bond)"}], "method": {"slab": "The slab was cut from the bulk crystal, with two sheets of tetrahedra. Its lowest layers are held at the bulk's places, and their cut bonds are capped with H. Its top was annealed with the learned potential PET-MAD-S 1.6, and r²SCAN+rVV10 then chose among several forms. For this record DFT relaxed all but the 40 held atoms of the slab's 112 (Si₃₂H₁₆O₆₄), in a periodic cell of 12.86 by 12.86 Å at 99° (1.63 nm²) that is 25 Å high.", "dft": "Plane-wave PAW DFT, with a cutoff of 570 eV (around which the plane waves fade out), the Γ point alone, Gaussian smearing of 0.01 eV and a dipole correction. Each gas is one molecule in a box, at the same cutoff. Structures were converged on r²SCAN+rVV10's own forces, to 0.03 eV/Å unless a doubt says otherwise, by our optimiser, in which a learned potential only chooses the next point. Each energy is then a single point with a search for lower electronic states, magnetic ones included. The values in HSE06-D3(BJ), rev-vdW-DF2, RPBE and ωB97M-V are such single points on r²SCAN+rVV10's structures, and not those methods' own minima or saddles. RPBE has no dispersion term, so can put a state that dispersion binds, as it does a large adsorbed molecule, far too high.", "search": "Paths were searched with the potential PET-MAD (PET-MAD-S 1.6, learned from r²SCAN without spin), with D3(BJ) added. From 3 choices of reacting atoms it relaxed 171 poses with the bonds half made, tried to climb from 21 of them to saddles, and drove the bonds from 16 other starts, and found 26 paths, repeats included. 6 of the lowest paths were then tried in DFT. The record gives one that runs downhill from the gas if there is one, and otherwise the lowest, preferring those without side reactions. Each saddle has a negative curvature in DFT, and was followed down on both sides. A lower path, or another reaction altogether, may exist. Any barrier between the gas and the path's start wasn't searched for in DFT. Beside those counts, a second search from 30 new starts, with another learned potential, offered DFT two further paths. The path that is given came from it. Adsorbed forms were then sought again, by 236 relaxations on PET-MAD, this time also keeping those in which a proton passes to a base. DFT relaxed 1 of the new forms.", "clusters": "A value “on a cluster” is the slab's in ωB97M-V, plus the named method's less ωB97M-V's on H8F2O4Si2, which is cut from each structure around the reacting atoms, with H on its 5 cut bonds. A gas is its own cluster. Those runs are the DFT code's, all-electron and scalar-relativistic, with the functionals in x2c-TZVPPall with added diffuse functions, and with no counterpoise correction. CCSD(T) is on restricted Hartree–Fock orbitals, with a frozen core and frozen natural orbitals, in x2c-TZVPPall, and MP2 adds the step to x2c-QZVPPall with diffuse functions, without extrapolating. Whatever the cluster leaves out, such as most of a molecule's binding by dispersion, stays the hybrid's. As a test of the cut, the change from r²SCAN+rVV10 to ωB97M-V in the barrier differs by 0.07 eV between cluster and slab, or 5% of that value. The lowest product has a cluster of its own, around its reacting atoms and any other changed bonds, which is cut from the surface before the step too. No test of that cut is given.", "zero_point_terms": "They are harmonic, from the vibrations of 11 atoms at and around the reacting bonds, with all the others held.", "warnings": "The optimiser's points go through the program's interface for dynamics, which can warn of a trajectory's energy whenever the search jumps to an unrelated structure. A real change of electronic state at a given structure shows against its single point, and is then listed as a doubt."}, "known_errors": ["Where 17 saddles from the same search were set against experiments, mostly for small molecules on silicon and metals, r²SCAN+rVV10's energy from the gas was off by 0.38 eV on average (70% of their mean size), and too low in 16. Against seven measured activation energies of eliminations from silanes, halodisilanes and germanes in the gas, r²SCAN+rVV10 with zero-point terms was off by 0.18 eV on average (8%), and missed our mark on the changes between like reactions (0.28 eV off, or about 100% of their mean size). On those molecules ωB97M-V (7%) and CCSD(T) (5%) met our marks. The highest step of one atom's removal didn't predict the measured activation energies of eight whole etches of Si and SiO₂, and missed our mark. Three of those, all by halogens or their atoms, had a stage for which no path to a stable product was found, and the other five were off by 0.8 eV on average (about 80%).", "In a random 44 steps with a whole barrier, a harder search from another seed moved that by a mean 0.04 eV (3%), and lowered no highest saddle by over 0.05 eV, but in two it found only a barrier 0.3 or 0.5 eV (5 or 48%) higher. Of eight with a partial or stray path, it lowered one by 1.05 eV (75% of those barriers' mean). Of 11 with no barrier, it gave a saddle in one. ", "Energies are electronic ones, extrapolated to no smearing, with no zero-point, thermal or entropy terms and no spin–orbit coupling. They hold for this slab and coverage, and the slab's size wasn't varied for this case.", "A lower adsorbed form may still lie nearby. "], "reacting_bonds": {"mechanism_searched": "The reacting Si atom gains F, and the O atom from which it parts gains H. The proton goes by way of a second HF, which takes it and gives up one of its own.", "site_and_mechanism": "by a relay", "bonds_to_form": ["Si81–F113", "F115–H114", "O85–H116"], "bonds_to_break": ["F113–H114", "F115–H116", "Si81–O85"]}, "outcome": "One saddle was found on the path.", "values": [{"quantity": "barrier", "definition": "The energy of the saddle less that of the adsorbed complex. The path itself starts 0.39 eV above the latter, and no barrier between those two was calculated.", "eV": {"r²SCAN+rVV10": 1.39, "CCSD(T) on a cluster": 1.61, "HSE06-D3(BJ)": 1.54, "rev-vdW-DF2": 1.38, "RPBE": 1.56, "ωB97M-V": 1.47}, "agreement": "The slab's 4 methods with dispersion span 0.16 eV, or 12% of r²SCAN+rVV10's value.", "zero_point_term_to_add_eV": {"r²SCAN+rVV10": -0.07}}, {"quantity": "saddle's energy from the gas", "definition": "The energy of the saddle less that of the reactants apart. It's negative where the saddle lies below the gas's level.", "eV": {"r²SCAN+rVV10": 0.02, "CCSD(T) on a cluster": 0.44, "HSE06-D3(BJ)": 0.26, "rev-vdW-DF2": 0.14, "RPBE": 0.78, "ωB97M-V": 0.28}, "agreement": "The slab's 4 methods with dispersion agree on the sign, and span 0.26 eV.", "zero_point_term_to_add_eV": {"r²SCAN+rVV10": 0.11}}, {"quantity": "reverse barrier", "definition": "The energy of the saddle less that of the path's end.", "eV": {"r²SCAN+rVV10": 0.69, "CCSD(T) on a cluster": 0.91, "HSE06-D3(BJ)": 0.75, "rev-vdW-DF2": 0.57, "RPBE": 0.44, "ωB97M-V": 0.77}, "agreement": "The slab's 4 methods with dispersion span 0.20 eV, or 29% of r²SCAN+rVV10's value.", "zero_point_term_to_add_eV": {"r²SCAN+rVV10": -0.1}}, {"quantity": "adsorption energy", "definition": "The energy of the adsorbed complex less that of the reactants apart. It's negative where the gas binds, before it reacts. Only places near the reacting sites were searched.", "eV": {"r²SCAN+rVV10": -1.37, "CCSD(T) on a cluster": -1.17, "HSE06-D3(BJ)": -1.28, "rev-vdW-DF2": -1.24, "RPBE": -0.78, "ωB97M-V": -1.2}, "agreement": "The slab's 4 methods with dispersion agree on the sign, and span 0.17 eV, or 12% of r²SCAN+rVV10's value. RPBE, without dispersion, has the same sign as r²SCAN+rVV10.", "zero_point_term_to_add_eV": {"r²SCAN+rVV10": 0.18}}, {"quantity": "reaction energy", "definition": "The energy of the products apart less that of the reactants apart. It's negative where the step releases energy. The surface after was relaxed from this path's end, and may not be in its lowest form.", "eV": {"r²SCAN+rVV10": -0.05, "CCSD(T) on a cluster": 0.06, "HSE06-D3(BJ)": 0.07, "rev-vdW-DF2": 0.14, "RPBE": 0.64, "ωB97M-V": 0.04}, "agreement": "The slab's 4 methods with dispersion disagree on the sign, and span 0.19 eV. RPBE, without dispersion, has the opposite sign to r²SCAN+rVV10. CCSD(T) on a cluster has the opposite sign to r²SCAN+rVV10.", "zero_point_term_to_add_eV": {"r²SCAN+rVV10": 0.12}}, {"quantity": "reaction energy to the lowest product found", "definition": "The same equation's energy, to the lowest product found, which another step's search on this surface had reached, and DFT relaxed again here. No path to that product was calculated. This case's series take this value. Its route or site: by a relay. In it O57 is bonded to H116 and Si53; Si81 is bonded to F113, O85, O78 and O105; F113 is bonded to Si81; H116 is bonded to O57.", "eV": {"r²SCAN+rVV10": -0.53, "CCSD(T) on a cluster": -0.42, "HSE06-D3(BJ)": -0.38, "rev-vdW-DF2": -0.42, "RPBE": -0.14, "ωB97M-V": -0.46}, "agreement": "The slab's 4 methods with dispersion agree on the sign, and span 0.15 eV, or 28% of r²SCAN+rVV10's value. RPBE, without dispersion, has the same sign as r²SCAN+rVV10."}, {"quantity": "reaction energy before anything leaves", "definition": "The energy of the path's end less that of the reactants apart.", "eV": {"r²SCAN+rVV10": -0.67, "CCSD(T) on a cluster": -0.46, "HSE06-D3(BJ)": -0.49, "rev-vdW-DF2": -0.43, "RPBE": 0.34, "ωB97M-V": -0.49}, "agreement": "The slab's 4 methods with dispersion agree on the sign, and span 0.24 eV, or 36% of r²SCAN+rVV10's value. RPBE, without dispersion, has the opposite sign to r²SCAN+rVV10.", "zero_point_term_to_add_eV": {"r²SCAN+rVV10": 0.21}}, {"quantity": "desorption energy of what leaves", "definition": "The energy of the products apart less that of the path's end. It includes the surface's relaxation afterwards, and no barrier to it was searched for. In r²SCAN+rVV10 its surface after the step lies 0.48 eV above the lowest product found, so a better way to the gas may need up to that much less.", "eV": {"r²SCAN+rVV10": 0.62, "CCSD(T) on a cluster": 0.52, "HSE06-D3(BJ)": 0.55, "rev-vdW-DF2": 0.57, "RPBE": 0.3, "ωB97M-V": 0.54}, "agreement": "The slab's 4 methods with dispersion agree on the sign, and span 0.08 eV, or 13% of r²SCAN+rVV10's value. RPBE, without dispersion, has the same sign as r²SCAN+rVV10.", "zero_point_term_to_add_eV": {"r²SCAN+rVV10": -0.09}}], "rate_constants": {"about": "log₁₀ of rates in s⁻¹ over one saddle at one site, by harmonic transition-state theory. Each takes its method's energies, and r²SCAN+rVV10's quantum vibrations of the atoms that the zero-point terms cover, with those under 50 cm⁻¹ raised to that. The spread is that of the methods with dispersion. It isn't the whole error, since tunnelling, other paths, anharmonic motion and the other atoms' entropy are left out. None is given where a barrier is too low for the theory, or from a molecule that the method binds by under 3kT. They haven't been checked against measurements, and aren't rates of growth or etching.", "tables": [{"of": "From the adsorbed complex over the saddle. The molecule can desorb instead, so this doesn't rank gases by how readily they react.", "rates": [{"celsius": 25, "log10_per_second": {"r²SCAN+rVV10": -10.2, "CCSD(T) on a cluster": -13.9, "HSE06-D3(BJ)": -12.7, "rev-vdW-DF2": -10.0, "RPBE": -13.0, "ωB97M-V": -11.6}, "spread_in_decades": 3.9}, {"celsius": 250, "log10_per_second": {"r²SCAN+rVV10": -0.6, "CCSD(T) on a cluster": -2.7, "HSE06-D3(BJ)": -2.1, "rev-vdW-DF2": -0.5, "RPBE": -2.2, "ωB97M-V": -1.4}, "spread_in_decades": 2.2}, {"celsius": 600, "log10_per_second": {"r²SCAN+rVV10": 4.4, "CCSD(T) on a cluster": 3.2, "HSE06-D3(BJ)": 3.6, "rev-vdW-DF2": 4.5, "RPBE": 3.5, "ωB97M-V": 4.0}, "spread_in_decades": 1.3}]}, {"of": "Backwards from the path's end over the saddle. The molecule can desorb instead, so this doesn't rank gases by how readily they react.", "rates": [{"celsius": 25, "log10_per_second": {"r²SCAN+rVV10": 2.3, "CCSD(T) on a cluster": -1.3, "HSE06-D3(BJ)": 1.3, "rev-vdW-DF2": 4.3, "RPBE": 6.6, "ωB97M-V": 1.0}, "spread_in_decades": 5.6}, {"celsius": 250, "log10_per_second": {"r²SCAN+rVV10": 6.6, "CCSD(T) on a cluster": 4.5, "HSE06-D3(BJ)": 6.0, "rev-vdW-DF2": 7.7, "RPBE": 9.0, "ωB97M-V": 5.8}, "spread_in_decades": 3.2}, {"celsius": 600, "log10_per_second": {"r²SCAN+rVV10": 8.8, "CCSD(T) on a cluster": 7.5, "HSE06-D3(BJ)": 8.4, "rev-vdW-DF2": 9.5, "RPBE": null, "ωB97M-V": 8.3}, "spread_in_decades": 2.0}]}]}, "states": {"about": "All of these are r²SCAN+rVV10's, unless a key names another method. An atom's number is its place in the cell, and a bonded neighbour is any atom within about 1.3 times the sum of the covalent radii, which at a saddle can be a mere contact. Energies count from the surface before the step, with any arriving gas far away. An imaginary wavenumber is from DFT's curvature along a direction that the optimiser's model gave, so its size is a lower limit. Stiff vibrations are the harmonic ones above 1300 cm⁻¹, of the atoms around the reacting bonds alone. A slab's gap and edges are those of the whole thin slab at its k-points, surface states and underside included, so they aren't the material's own. Where a molecule has no bound empty level, its LUMO is a state of its box. The dipole is the whole cell's, and is positive where its positive end is on top.", "in_order": [{"state": "the surface before the step", "is": "a minimum", "lengths_Å": {"Si81–O85": 1.62}, "stiff_vibrations_per_cm": [3800], "bonded_neighbours_Å": {"Si81": "O85 1.62, O78 1.62, O57 1.62, O105 1.63", "O85": "Si81 1.62, Si61 1.62"}, "bader_charges_e": {"Si81": 3.35, "O85": -1.68}, "gap_eV": {"r²SCAN+rVV10": 6.72, "HSE06-D3(BJ)": 7.77}, "band_edges_from_the_vacuum_eV": {"r²SCAN+rVV10": {"highest_filled": -8.31, "lowest_empty": -1.59}, "HSE06-D3(BJ)": {"highest_filled": -9.17, "lowest_empty": -1.4}}, "dipole_e_Å": -0.08, "angles_deg": {"Si81–O85–Si61": 141}}, {"state": "the first arriving gas", "is": "a molecule of HF", "lengths_Å": {"F113–H114": 0.92}, "stiff_vibrations_per_cm": [4095], "bonded_neighbours_Å": {"F113": "H114 0.92", "H114": "F113 0.92"}, "bader_charges_e": {"F113": -0.72, "H114": 0.72}, "homo_lumo_gap_eV": {"r²SCAN+rVV10": 9.73, "HSE06-D3(BJ)": 10.74}}, {"state": "the second arriving gas", "is": "a molecule of HF", "lengths_Å": {"F115–H116": 0.92}, "stiff_vibrations_per_cm": [4095], "bonded_neighbours_Å": {"F115": "H116 0.92", "H116": "F115 0.92"}, "bader_charges_e": {"F115": -0.72, "H116": 0.72}, "homo_lumo_gap_eV": {"r²SCAN+rVV10": 9.73, "HSE06-D3(BJ)": 10.74}}, {"state": "the adsorbed complex", "is": "a minimum off the path, the lowest that was found with the gas whole, which may lie at another site", "energy_eV": -1.37, "lengths_Å": {"F115–H114": 3.8, "F113–H114": 0.98, "F115–H116": 0.96, "H114–O105": 1.51, "H116–O107": 1.61}, "stiff_vibrations_per_cm": [2970, 3183, 3560], "bonded_neighbours_Å": {"O105": "H109 0.98, Si81 1.64", "O107": "H111 0.96, Si83 1.65", "F113": "H114 0.98", "H114": "F113 0.98", "F115": "H116 0.96", "H116": "F115 0.96"}, "bader_charges_e": {"O105": -1.47, "O107": -1.43, "F113": -0.78, "H114": 0.74, "F115": -0.78, "H116": 0.75, "sum over the atoms from the gas": -0.07}, "gap_eV": {"r²SCAN+rVV10": 6.63, "HSE06-D3(BJ)": 7.74}, "dipole_e_Å": -0.21}, {"state": "the path's start", "is": "a minimum", "energy_eV": -0.98, "lengths_Å": {"Si81–F113": 3.76, "F115–H114": 1.65, "O85–H116": 1.59, "F113–H114": 0.94, "F115–H116": 0.97, "Si81–O85": 1.65}}, {"state": "the saddle", "is": "a saddle", "energy_eV": 0.02, "lengths_Å": {"Si81–F113": 1.99, "F115–H114": 1.16, "O85–H116": 1.07, "F113–H114": 1.12, "F115–H116": 1.35, "Si81–O85": 1.78}, "angles_deg": {"H114–F113–Si81": 118, "O85–Si81–F113": 81, "F113–H114–F115": 159, "H116–F115–H114": 78, "F115–H116–O85": 169, "Si81–O85–H116": 113}, "imaginary_wavenumber_per_cm": 299, "stiff_vibrations_per_cm": [1421, 1722, 2299, 3653], "bonded_neighbours_Å": {"Si81": "O78 1.61, O105 1.63, O57 1.67, O85 1.78, F113 1.99", "O85": "H116 1.07, Si61 1.71, Si81 1.78", "F113": "H114 1.12, Si81 1.99", "H114": "F113 1.12, F115 1.16", "F115": "H114 1.16", "H116": "O85 1.07"}, "bader_charges_e": {"Si81": 3.35, "O85": -1.57, "F113": -0.8, "H114": 0.73, "F115": -0.76, "H116": 0.68}, "gap_eV": {"r²SCAN+rVV10": 6.62, "HSE06-D3(BJ)": 7.73}, "dipole_e_Å": -0.21}, {"state": "the path's end", "is": "a minimum", "energy_eV": -0.67, "lengths_Å": {"Si81–F113": 1.6, "F115–H114": 0.96, "O85–H116": 0.97, "F113–H114": 3.08, "F115–H116": 2.93, "Si81–O85": 3.34}, "stiff_vibrations_per_cm": [3205, 3531, 3646], "bonded_neighbours_Å": {"Si81": "F113 1.60, O57 1.60, O78 1.61, O105 1.61", "O85": "H116 0.97, Si61 1.63", "F113": "Si81 1.60", "H114": "F115 0.96", "F115": "H114 0.96", "H116": "O85 0.97"}, "bader_charges_e": {"Si81": 3.36, "O85": -1.48, "F113": -0.86, "H114": 0.74, "F115": -0.78, "H116": 0.66}, "gap_eV": {"r²SCAN+rVV10": 6.64, "HSE06-D3(BJ)": 7.75}, "dipole_e_Å": -0.2}, {"state": "the surface after the step", "is": "a minimum", "lengths_Å": {"Si81–F113": 1.59, "O85–H116": 0.96, "Si81–O85": 3.46}, "stiff_vibrations_per_cm": [3532, 3758], "bonded_neighbours_Å": {"Si81": "F113 1.59, O57 1.60, O78 1.61, O105 1.62", "O85": "H116 0.96, Si61 1.61", "F113": "Si81 1.59", "H116": "O85 0.96"}, "bader_charges_e": {"Si81": 3.36, "O85": -1.49, "F113": -0.86, "H116": 0.66}, "gap_eV": {"r²SCAN+rVV10": 6.61, "HSE06-D3(BJ)": 7.67}, "band_edges_from_the_vacuum_eV": {"r²SCAN+rVV10": {"highest_filled": -8.04, "lowest_empty": -1.43}, "HSE06-D3(BJ)": {"highest_filled": -8.95, "lowest_empty": -1.28}}, "dipole_e_Å": 0.06}, {"state": "the leaving gas", "is": "a molecule of HF", "lengths_Å": {"F115–H114": 0.92}, "stiff_vibrations_per_cm": [4092], "bonded_neighbours_Å": {"H114": "F115 0.92", "F115": "H114 0.92"}, "bader_charges_e": {"H114": 0.72, "F115": -0.72}, "homo_lumo_gap_eV": {"r²SCAN+rVV10": 9.74, "HSE06-D3(BJ)": 10.74}}]}, "structures": {"about": "Positions in Å of the reacting groups and the atoms that hold them, with the vacuum along +z. The minima and saddles are r²SCAN+rVV10's. The slab is periodic in its plane, so two bonded atoms may be printed a cell apart.", "the path's start": "O57 5.32 11.18 11.57; Si61 7.36 14.08 11.88; O78 3.73 13.13 12.39; Si81 5.03 12.25 12.73; O85 6.28 13.33 12.87; O105 4.76 11.55 14.16; F113 3.23 14.00 15.53; H114 4.06 14.35 15.26; F115 5.53 14.89 14.75; H116 5.88 14.30 14.07", "the saddle": "O57 5.46 11.36 11.67; Si61 7.41 14.02 11.79; O78 3.71 13.07 12.38; Si81 4.96 12.25 12.99; O85 6.37 13.33 12.95; O105 4.67 11.07 14.08; F113 4.56 13.34 14.61; H114 5.25 14.19 14.85; F115 6.17 14.89 14.78; H116 6.40 14.02 13.77", "the path's end": "O57 5.09 10.75 11.69; Si61 7.57 14.36 11.79; O78 3.60 12.70 12.52; Si81 4.48 11.44 13.01; O85 6.58 14.04 13.04; O105 3.66 10.48 14.00; F113 5.70 11.90 13.94; H114 6.04 14.95 14.18; F115 5.76 15.55 14.89; H116 6.53 13.14 13.40"}, "run_times": ["search for the lowest product with the learned potential PET-MAD and D3(BJ) (114 atoms): 724 s on 16 vCPUs (AMD EPYC).", "search for the step's paths with the learned potential PET-MAD and D3(BJ) (116 atoms): 4,906 s on 16 vCPUs (AMD EPYC).", "starts for a second search with the learned potential PET-MAD and D3(BJ) (116 atoms): 425 s on 8 vCPUs (AMD EPYC).", "searches for saddles and their ends with a learned potential, and not DFT (116 atoms): 39 s on one shared H100.", "single points on a second search's paths with the learned potential PET-MAD and D3(BJ) (116 atoms): 197 s on 4 vCPUs (AMD EPYC).", "r²SCAN+rVV10 relaxation, with the learned potential PET-MAD choosing the steps, 8 runs (112 to 116 atoms): 48 to 134 s each on 16 vCPUs (AMD EPYC, Intel Xeon).", "r²SCAN+rVV10 single point, with a search for lower electronic states, 11 runs (112 to 116 atoms): 44 to 92 s each on 16 vCPUs (AMD EPYC, Intel Xeon).", "r²SCAN+rVV10 relaxation of a molecule in the DFT code, with the learned potential PET-MAD choosing the steps, 2 runs (2 atoms): 11 to 26 s each on 8 vCPUs (AMD EPYC).", "r²SCAN+rVV10 single point of a molecule in the DFT code, with a search for lower electronic states, 2 runs (2 atoms): 17 to 22 s each on 8 vCPUs (AMD EPYC).", "r²SCAN+rVV10 search for saddles and their ends in the DFT code, with the learned potential PET-MAD choosing the steps (116 atoms): 1,219 s on 16 vCPUs (AMD EPYC).", "rev-vdW-DF2 single point, with a search for lower electronic states, 2 runs (112 to 114 atoms): 29 to 53 s each on 16 vCPUs (AMD EPYC, Intel Xeon).", "RPBE single point, with a search for lower electronic states, 2 runs (112 to 114 atoms): 27 to 41 s each on 16 vCPUs (AMD EPYC).", "HSE06-D3(BJ) single point, with a search for lower electronic states (114 atoms): 15 s on one H100.", "ωB97M-V single point, with a search for lower electronic states (114 atoms): 27 s on one H100.", "rev-vdW-DF2 single point of a molecule in the DFT code, with a search for lower electronic states, 2 runs (2 atoms): 9 to 19 s each on 8 vCPUs (AMD EPYC).", "RPBE single point of a molecule in the DFT code, with a search for lower electronic states, 2 runs (2 atoms): 6 to 11 s each on 8 vCPUs (AMD EPYC, Intel Xeon).", "HSE06-D3(BJ) single point of a molecule in the DFT code, with a search for lower electronic states, 2 runs (2 atoms): 12 to 19 s each on 8 vCPUs (AMD EPYC).", "ωB97M-V single point of a molecule in the DFT code, with a search for lower electronic states, 2 runs (2 atoms): 30 to 59 s each on 8 vCPUs (AMD EPYC).", "HSE06-D3(BJ) single point, with a search for lower electronic states (112 atoms): 16 s on one H200.", "ωB97M-V single point, with a search for lower electronic states (112 atoms): 26 s on one H200.", "rev-vdW-DF2 single points on 4 structures in the DFT code, with a search for lower electronic states (116 atoms): 181 s on 16 vCPUs (AMD EPYC).", "RPBE single points on 4 structures in the DFT code, with a search for lower electronic states (116 atoms): 149 s on 16 vCPUs (AMD EPYC).", "HSE06-D3(BJ) single points on 4 structures in the DFT code, with a search for lower electronic states (116 atoms): 50 s on one H200.", "ωB97M-V single points on 4 structures in the DFT code, with a search for lower electronic states (116 atoms): 97 s on one H200.", "r²SCAN+rVV10 force constants by finite differences in the DFT code, 5 runs (112 to 116 atoms): 491 to 854 s each on 16 vCPUs (AMD EPYC, Intel Xeon).", "r²SCAN+rVV10 force constants by finite differences in the DFT code, 2 runs (2 atoms): 25 to 50 s each on 8 vCPUs (AMD EPYC).", "search for adsorbed complexes with the learned potential PET-MAD and D3(BJ), 2 runs (116 atoms): 561 to 971 s each on 16 vCPUs (AMD EPYC, Intel Xeon).", "single points of a molecule or a capped cluster in HSE06-D3(BJ), ωB97M-V, r²SCAN+rVV10, in a triple-zeta basis, in the DFT code, 9 runs (2 to 16 atoms): 3 to 13 s each on 8 vCPUs (AMD EPYC, AMD EPYC 9755).", "CCSD(T) of a molecule or a capped cluster in a triple-zeta basis, with MP2 in a quadruple-zeta one, in the DFT code, 7 runs (12 to 16 atoms): 31 to 63 s each on 16 vCPUs (AMD EPYC, AMD EPYC 9755, Intel Xeon).", "CCSD(T) of a molecule or a capped cluster in a triple-zeta basis, with MP2 in a quadruple-zeta one, in the DFT code, 2 runs (2 atoms): 4 to 6 s each on 8 vCPUs (AMD EPYC)."]}